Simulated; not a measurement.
{"formula": "YAl3(BO3)4", "space_group": "R32", "property": "sound speeds, the Debye temperature, and rough estimates of the thermal conductivity", "method": {"name": "Christoffel's equation for sound, starting from the crystal as relaxed in r²SCAN+D4", "program": "dft", "run_in": "r²SCAN+D4", "by_quantity": ["Debye temperature, longitudinal speed of sound, transverse speed of sound: r²SCAN+D4, from the elastic constants"], "in_general": "The elastic constants, from strained cells in the ground state's own method, give the speeds and the Debye temperature. Cahill's model gives the conductivity of a glass, and Slack's formula a rough one for the crystal, with no scattering calculated and the anharmonicity guessed from Poisson's ratio. In our test on 51 measured crystals, with r²SCAN's elastic constants, Slack's was typically off by a factor of 2.6, either way. The ground state's own program gives the stresses. Our own scripts fit the elastic constants to them, and apply the published formulas."}, "values": {"longitudinal_sound_speed_of_a_polycrystal_in_km/s": 9.38, "shear_sound_speed_of_a_polycrystal_in_km/s": 4.96, "Debye_mean_of_the_sound_speeds_in_km/s": 5.47, "highest_sound_speed_in_any_direction_in_km/s": 10.71, "lowest_sound_speed_in_any_direction_in_km/s": 4.01, "acoustic_impedance_of_a_polycrystal_in_MRayl": 35.3, "Debye_temperature_from_the_elastic_constants_in_K": 785, "least_lattice_thermal_conductivity_at_300_K_by_Cahill's_model_in_W/(m_K)": 1.65, "lattice_thermal_conductivity_at_300_K_by_Slack's_formula_in_W/(m_K)": 8.7}, "structure": {"cell": {"a": 9.272, "c": 7.2}, "sites": [["Y", "3a", 0, 0, 0], ["Al", "9d", 0.4441, 0, 0], ["B", "3b", 0, 0, 0.5], ["B", "9e", 0.5571, 0, 0.5], ["O", "9e", 0.1488, 0, 0.5], ["O", "9e", 0.4087, 0, 0.5], ["O", "18f", 0.0333, 0.8162, 0.188]], "relaxed_in": "r²SCAN+D4", "starting_structure": "a calculated one from the Materials Project"}, "notes_on_the_results": {"notes": ["Sound, from the elastic constants by the DFT code's r²SCAN+D4: in a polycrystal 9.38 km/s lengthwise and 4.96 in shear, from a bulk modulus of 208 GPa, a shear modulus of 92.6 GPa and a density of 3.76 g/cm³. Its acoustic impedance is 35.3 MRayl.", "The three waves' speeds in km/s are 10.61, 5.66 and 4.01 along a; 8.60, 4.52 and 4.52 along c. Over all directions they range from 4.01 to 10.71.", "Debye temperature: 785 K, from a mean speed of 5.47 km/s, which is over the single crystal's directions and weights the slowest waves most.", "Cahill's model gives 1.65 W/(m K) at 300 K for the conductivity that its lattice would have as a glass, which is roughly the least that it could have.", "Slack's formula gives 8.7 W/(m K) at 300 K, for 20 atoms in the primitive cell and a Grüneisen parameter of 1.81, which is only guessed from Poisson's ratio, 0.31. No scattering of phonons was calculated.", "A scan of these strained cells with the program dftd4 found no sharp step in D4."]}, "run_times": {"this_calculation": ["r²SCAN+D4 relaxation in a fixed cell for the elastic constants, 5 runs (20 atoms, 100 k-points): from 7 s (3 steps) to 41 s (7 steps) on 16 vCPUs (AMD EPYC), summing to 2.3 min.", "dftd4, D4 dispersion coefficients under strain (20 atoms): 2 s on 4 vCPUs (Intel Xeon).", "Together these used 36 vCPU-minutes."]}}